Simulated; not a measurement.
{"formula": "HfCoSn", "space_group": "P-62m", "property": "magnetic ground state among collinear orders", "method": {"name": "r²SCAN", "program": "dft", "known_error": "On metals of V to Ni other than oxides and halides in our tests, it told rightly whether a magnet has a net moment or is an antiferromagnet in 82 of 96, made strong magnets' net moments 14% too large on average, and gave moments to 13 of 22 that have no magnetic order. Its competing phases and elements may have used any of our builds. Put on one zero, their energies agreed within 0.13 meV per atom in nine of ten, but about one magnetic run in fifty ended in another state."}, "notes": ["The moments are spins alone, and a site's is that within a sphere whose radius is about 0.4 of its atom's shortest bond.", "A label such as Co2 counts that element's sites, in the structure's order.", "The values with spin–orbit coupling rest on a further run, with no atom moved and the spins started along c. All the others leave it out.", "r²SCAN puts the magnetic metals Cr, Fe and Co too low in energy beside many of their compounds, so one that has been made can seem unstable, most of all where that element is among its competing phases.", "Plain r²SCAN's moments in the antiferromagnetic metals that we tested were about right where the measured ones are large, but 1 to 2 μB too high where those are about 2 μB or less. Plain r²SCAN also gives moments, small or large, to many metals that have no magnetic order."], "caution": "Some of these results are doubtful; see the notes after them.", "structure": {"cell": {"a": 7.11, "c": 3.543}, "sites": [["Hf", "3f", 0.3942, 0, 0], ["Co", "1a", 0, 0, 0], ["Co", "2d", "1/3", "2/3", 0.5], ["Sn", "3g", 0.7349, 0, 0.5]], "relaxed_in": "r²SCAN", "starting_structure": "a calculated one from the Alexandria database"}, "values": {"magnetic_order": "antiferromagnetic", "kind_of_order_is_decided_in_this_method": true, "net_moment_μB_per_formula_unit": 0.0, "site_moments_μB": {"Co2": [1.24, -1.24]}, "with_spin_orbit": {"sizes_of_spin_moments_μB": {"Co": {"from": 0.0, "to": 1.24}}}, "without_it_on_the_same_k_points": {"sizes_of_spin_moments_μB": {"Co": {"from": 0.0, "to": 1.25}}}, "list_of_orders": [{"order": "the ground state's order (spins opposed in none of the Co2–Co2 pairs at 3.54 Å and all at 4.10 Å)", "energy_meV_per_magnetic_atom": -73}, {"order": "spins opposed in none of the Co2–Co2 pairs at 3.54 Å and 2/3 at 4.10 Å", "energy_meV_per_magnetic_atom": -49}, {"order": "spins opposed in half of the Co2–Co2 pairs at 3.54 Å and all at 4.10 Å", "energy_meV_per_magnetic_atom": -42}, {"order": "spins opposed in none of the Co2–Co2 pairs at 3.54 Å and 1/3 at 4.10 Å", "energy_meV_per_magnetic_atom": -25}, {"order": "parallel spins (0.9 μB on Co)", "energy_meV_per_magnetic_atom": 0}, {"order": "spins opposed in all of the Co2–Co2 pairs at 3.54 Å and all at 4.10 Å (0.9 μB on Co)", "energy_meV_per_magnetic_atom": 37}]}, "ground_state": {"method": "r²SCAN", "program": "dft", "energy_above_hull_meV_per_atom": 13}, "notes_on_the_results": {"notes": ["By their coarse meshes of k-points, the list's energies can be several meV off.", "Spins are parallel out to 3.54 Å, and opposed in all of the Co2–Co2 pairs at 4.10 Å and in all at 5.42 Å. The spins form alternating (100) layers, 2.0 to 4.1 Å apart.", "This is the lowest state found from ten collinear starts. The list's distances and energies, per magnetic atom, are from rougher runs with fewer k-points, on the structure relaxed from parallel spins. With the two compared states relaxed and with the full k-points, this state lies 73 meV per magnetic atom below parallel spins. The list leaves out further states, from +38 up. The atoms that count as magnetic here are 2/3 of the Co."]}}